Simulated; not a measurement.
{"formula": "In2Ti2O7", "space_group": "C2/m", "property": "point defect", "of": {"defect": "O vacancy", "site": ["O", "2c", 0, 0, 0.5]}, "method": {"name": "r²SCAN supercell at one k-point, searched from several starting structures in PBEsol, corrected for its size, and set against HSE06's band edges", "program": "VASP 6.6.1, with our DFT code for the band edges and the permittivity, and pydefect 0.10.1 for the correction", "known_error": "Seven anion vacancies' levels were 0.6 eV from measured ones on average; formation energies were 0.5 eV off for Schottky and Frenkel pairs, nearly all in halides, and a like calculation of neutral oxygen vacancies was 0.8 eV off."}, "notes": ["In such a compound of Ti, HSE06's gap may be too wide as well as too narrow, and the levels' depths err with it. The edges' error also passes into the formation energies of charged states, and of those with a shallow or localised carrier.", "The remaining notes are on the crystal's structure and ground state.", "In a wide-gap oxide of Ti, V, Nb, Ta, Mo or W, the gap in r²SCAN is typically 0 to 15% below the measured edge of absorption, by our tests."], "caution": "Some of these results are doubtful; see the notes after them.", "values": {"host_band_gap_eV": 4.86, "stable_charges": [2, 0], "further_charges_may_be_stable": true, "transition_levels": [{"charges": "+2/0", "above_valence_band_eV": 3.72, "below_conduction_band_eV": 1.14}], "formation_energy_with_fermi_level_at_valence_band_top_eV": {"+2": -4.51, "+1": -0.68, "0": 2.93}, "formation_energy_with_fermi_level_in_mid_gap_eV": 0.35, "growth_for_these_energies": {"favours_the_defect": "most", "chemical_potentials_from_elements_at_0_K_eV": {"O": -3.08}, "in_equilibrium_with": ["the phases into which the crystal would decompose, in its place", "elemental In", "solid In₂O₃ from the Materials Project"]}, "opposite_growth": {"chemical_potentials_from_elements_at_0_K_eV": {"O": -1.1}, "in_equilibrium_with": ["the phases into which the crystal would decompose, in its place", "O₂ gas at 1000 K and 1 bar"], "adds_to_formation_energy_eV": 1.98}, "capture_of_a_carrier": {"charge_before": 0, "captures": "hole", "zero_phonon_line_eV": 3.61, "relaxation_energy_eV": 1.19, "mean_phonon_energy_meV": 48, "huang_rhys_factor": 24.7, "classical_barrier_to_nonradiative_capture_eV": 1.23, "emission_peak_if_radiative_eV": 2.42, "emission_width_at_300_K_eV": 0.66}}, "structure": {"cell": {"a": 6.493, "b": 9.064, "c": 5.208, "beta": 100.72}, "sites": [["In", "4g", 0, 0.3117, 0], ["Ti", "4i", 0.2501, 0, 0.3994], ["O", "2c", 0, 0, 0.5], ["O", "4i", 0.429, 0, 0.7271], ["O", "8j", 0.2322, 0.1699, 0.2062]], "relaxed_in": "r²SCAN", "starting_structure": "a calculated one, made by putting other elements into a structure from the Materials Project or the Crystallography Open Database and relaxing it with the learned potential PET-OMat"}, "ground_state": {"method": "r²SCAN", "program": "our DFT code", "energy_above_hull_meV_per_atom": 33, "magnetic_order": "none"}, "notes_on_the_results": {"notes": ["Charges from +2 to 0 were calculated, in a supercell of 66 atoms whose images lie 10.4 Å apart. There, at one mean-value k-point, away from Γ, VASP relaxed eight defect structures with PBEsol, and then, with r²SCAN, the best at each charge that the defect held. A relaxation stops, often at its first step in the second functional, once it is predicted to gain under 4 meV more in the first or 8 meV in the second, and that gain is counted. One that runs out of steps may have up to 50 meV left. The size correction (after Kumagai and Oba) uses a static permittivity of 10.6 to 18.1 by axis. Of three sites it is on the one that is lowest at a charge of +2, by 0.25 and 0.56 eV in PBEsol. Its other charges were started only there, and on another site its levels may differ.", "Aligned by the mean electrostatic potential, HSE06's valence-band top lies 0.67 eV below r²SCAN's, and its conduction-band bottom 0.39 eV above r²SCAN's, whose gap is 3.80 eV with the supercell's settings. Unless it is said below, a deep level stays put while those edges move, so its depth changes by that edge's shift.", "The level (+2/0) takes more than one electron at once (negative U), and there the charge +1 lies 0.11 eV higher.", "At a charge of +2, its 2 nearest Ti (at first 1.80 Å away) move about 0.35 Å outwards. At a charge of 0, its 2 nearest Ti (at first 1.80 Å away) move about 0.25 Å inwards.", "These energies put the crystal 33 meV per atom above its competing phases of other formulas, so it is taken as level with them, which narrows the chemical potentials' range or fixes them.", "At a charge of 0 the defect can capture a hole from the valence-band top, which frees 3.61 eV. The atoms then move, by 3.7 amu^½ Å in mass-weighted distance, and give 1.19 eV to phonons, so the emission peaks at 2.42 eV. Of that relaxation, 0.37 eV is the correction for the cell's size, mostly for the ions' polarisation beyond it. The motion and its forces are only those within the cell. By the forces that set off that motion, the phonons' mean energy is 48 meV, and so the Huang–Rhys factor is 25. That makes the band 0.56 eV wide at half its height in the cold, and 0.66 eV at 300 K. The two states' parabolas cross 1.2 eV up, which is the classical barrier to capture without light. Any error in HSE06's gap passes into these energies. This capture is at the level (+1/0), 3.61 eV above the valence-band top and 1.25 eV below the conduction-band bottom. That isn't among the levels above, since the state at a charge of +1 misses being stable by 0.11 eV where it comes nearest. In that state, with one unpaired electron and 82% of the atoms' spin on two Ti, its 2 nearest Ti (at first 1.80 Å away) move by under 0.05 Å on average. Stiff modes rule the phonons' mean energy, so the Huang–Rhys factor is a lower bound. The hole is taken from its band's edge, though by this method it first traps itself in this crystal, by 0.47 eV, which would lower the zero-phonon line by as much. In our tests in GaN, this method's emission peaks were 0.15 to 0.9 eV too low.", "No run was made at a negative charge, since the search stops where PBEsol shows no level of the defect's own for more electrons, so such a state isn't ruled out.", "A separate search, for the crystal's neutral vacancies, which our DFT code relaxed from a learned potential's guesses, found this defect lower, with a formation energy at the valence-band top of 1.65 eV at a charge of 0, though perhaps on another site. So a stable charge or a level may be missing or wrong here.", "O₂ is taken as no richer than at 1000 K and 1 bar, and all else is at 0 K. With the Fermi level less than 2.26 eV above the valence-band top its energy is below zero, so it would form until it had pushed the Fermi level back."]}, "run_times": {"this_property": ["Our DFT code, r²SCAN single point (11 atoms, 64 k-points): 7 s on 4 vCPUs (AMD EPYC).", "Our DFT code, HSE06 single point with band energies (11 atoms, 36 k-points, bands at 5 k-points): 35 s on 16 vCPUs (AMD EPYC).", "Our DFT code, r²SCAN single point with band energies (11 atoms, 144 k-points, bands at 4 k-points): 9 s on 4 vCPUs (AMD EPYC).", "Our DFT code, r²SCAN DFPT Γ-point phonons, permittivity and Born charges with their ground state (11 atoms, 64 k-points, further k-points of its own for the field's response): 20 s on 16 vCPUs (AMD EPYC).", "pydefect, finite-size charge corrections, 10 runs: 2 to 3 s each on 4 vCPUs (AMD EPYC), summing to 23 s.", "Its runs, timed or not, include those on the perfect crystal, and any on an element, but not those behind its hull of competing phases."]}}